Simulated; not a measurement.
{"formula": "LaC2", "space_group": "I4/mmm", "property": "relaxed structure and ground state", "method": {"name": "PBE0", "program": "dft", "in_general": "The crystal is relaxed with density functional theory in a plane-wave PAW code, using PBE0, a hybrid functional with a quarter of exact exchange, with spin. DFT starts from a learned potential's guess (PET-MAD or PET-OMat) where that lies near the starting structure, and from the starting structure too where the guess goes far. A few collinear magnetic orders are tried wherever a moment survives, and the relaxation keeps the starting symmetry unless such an order lowers it. All this is at 0 K, for perfectly ordered crystals, without zero-point energy, spin–orbit coupling, a Hubbard U or long-range dispersion forces. Here r²SCAN relaxes each crystal first and searches its magnetic orders. PBE0 then relaxes it again on a coarser k-mesh, and its energy is corrected to the usual mesh by the change that r²SCAN shows between the two. In HSE06, where we tested it, that leaves an error of about 2 meV per atom in an insulator, and up to 20 in a metal. Where both functionals give a crystal no moments and a gap of over 0.15 eV, and r²SCAN shows that the coarser mesh displaces its structure, that is corrected in the same way."}, "notes": ["PBE0 began from r²SCAN's result, and ran on a coarser k-mesh. Its energy is corrected to the usual mesh by the change that r²SCAN shows between the two, which in a metal leaves it uncertain by 5 to 20 meV per atom."], "structure": {"cell": {"a": 3.941, "c": 6.545}, "sites": [["La", "2a", 0, 0, 0], ["C", "4e", 0, 0, 0.402]], "relaxed_in": "PBE0", "starting_structure": "a measured one from the Crystallography Open Database", "before_relaxation": {"space_group": "I4/mmm", "cell": {"a": 3.934, "c": 6.572}, "sites": [["La", "2a", 0, 0, 0], ["C", "4e", 0, 0, 0.403]]}}, "values": {"volume_Å3_per_atom": 16.95, "density_g_per_cm3": 5.32, "formation_energy_eV_per_atom": -0.223, "band_gap_eV": 0.0, "magnetic_order": "none"}, "measured": ["Measured at an unlisted temperature: a = 3.934 Å and c = 6.572 Å (Atoji et al., Journal of the American Chemical Society 80, 1804, 1958; COD 4124622). The relaxed volume is 0.1% smaller. In the measured cell, the relaxed fractional coordinates put every atom within 0.01 Å of its measured place."], "notes_on_the_results": {"notes": ["Relaxed LaC₂: space group I4/mmm, 3 atoms in the primitive cell, 16.95 Å³ per atom, 5.32 g/cm³", "Neighbours: La has 10 C (2 at 2.63 and 8 at 2.86 Å) and 4 La at 3.94 Å. C has 1 C at 1.28 Å and 5 La (1 at 2.63 and 4 at 2.86 Å).", "Formation energy: −0.223 eV per atom, from double hcp La (space group P6_3/mmc) and graphite (space group P6_3/mmc).", "Magnetism: no moments. No lower state with moments came from a search in r²SCAN.", "r²SCAN had relaxed the crystal to 17.13 Å³ per atom.", "Band gap (PBE0): none, so it is a metal."]}, "run_times": {"this_calculation": ["r²SCAN single point, 6 runs (3 atoms): from 2 s (600 k-points, light settings) to 6 s (4,500 k-points) on 4 vCPUs, summing to 24 s.", "r²SCAN relaxation (3 atoms, 800 k-points, 5 steps): 6 s on 4 vCPUs (Intel Xeon).", "r²SCAN relaxation (3 atoms, 4,000 k-points, 4 steps): 9 s on 16 vCPUs (Intel Xeon).", "PBE0 relaxation (3 atoms, 432 k-points, 5 steps): 2.1 min on 16 vCPUs (Intel Xeon).", "Together these used 38 vCPU-minutes."]}}